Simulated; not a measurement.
{"title": "A matched pair for the selective deposition of HfO₂: HfCl₄, with SiMe₃(NMe₂) as the inhibitor, on Ir(111) and on SiO₂", "precursor": "HfCl₄ [hafnium tetrachloride]", "inhibitor": "SiMe₃(NMe₂) [(dimethylamino)trimethylsilane]", "co-reactant": "H₂O [water]", "series": ["Selective deposition: HfCl₄ [hafnium tetrachloride], after SiMe₃(NMe₂) [(dimethylamino)trimethylsilane], on two surfaces. The first is each member in turn, and the second is amorphous SiO₂ with 4.1 OH per nm²"], "method": "Plane-wave PAW DFT, on periodic slabs. Learned potentials quenched any glass and proposed the poses and paths, and r²SCAN+rVV10 refined the lowest, so it gives the structures, bond lengths and charges. The other functionals' energies are single points on those structures, with hybrids only where the slab has a gap. A lower pose or path may exist, and only a few sorts of first reaction were searched. On a layer those were up to three sorts at what is left of the surface, and one attack on the inhibitor.", "known_errors": "Such calculations failed our test of whether they predict a measured selectivity. A kinetic rule, which we fixed beforehand, turned their energies into a call of growth on one surface, on the other, or with no selectivity. It was right for 22 of 50 published cases (44%), where always saying “no selectivity” is right for 25. Of the 25 selective cases it got 6 and had 3 backwards, and it called 9 of the other 25 selective. Where all the functionals agreed it was right for 19 of 38. On 24 further cases it got 11, as does that same guess. This tests the slabs, the energies and that rule together, and says nothing of any one energy's accuracy. The simpler comparisons of rates that are given here weren't tested themselves, and neither they nor the methods' agreement should be read as a forecast of whether or where a film grows. Each surface is one small, ideal patch, which is taken to stay as it is. A rate is that of the most reactive site that was found, however scarce, so a face with few such sites can seem as reactive as one with many. Steps, grain boundaries, dirt, later reactions, the precursor's decomposition in the gas and the growth of nuclei are left out, so a ratio of first steps' rates isn't a film's selectivity. This method's transition states missed our check against measurements: r²SCAN+rVV10 put 18 of 19, mostly of small molecules on silicon and metals, lower against the gas than experiments do, and was off by 0.38 eV on average (76% of their mean size, or 3.7 decades in a rate at 250 °C), and rev-vdW-DF2 by 0.30 eV (59%). A second check judged r²SCAN+rVV10's mean errors by pass marks that we fixed beforehand. Its measurements are mostly of small molecules, and its desorptions mostly of weakly bound ones, near 200 K. The 55 free-energy barriers to desorption from metals were 22% off, mostly too high, which passes, but is no better than guessing one value for all (rev-vdW-DF2 was 30% off, mostly too low, and misses). Without Au and Ag r²SCAN+rVV10's error is 32%, which would miss. The 31 on bare oxides and graphite were 18% off, which passes (rev-vdW-DF2 was 29% off, and misses). The 20 prefactors of desorption were 1.5 decades off, mostly too high, which only just passes, but is no better than guessing one value for all. The 16 free-energy barriers to a first reaction on metals were 26% off, mostly too low, which misses (rev-vdW-DF2 was 26% off, mostly too low, and misses). The 14 free-energy barriers to a layer's decomposition on metals were 51% off, mostly too high, which misses, and is no better than guessing one value for all (rev-vdW-DF2 was 50% off, and misses). The worst was four times too high, in a perfect layer that left its fragments no free site, and 3 more layers gave no value. The 10 chances that a precursor reacts at a collision were 4.2 decades off, too high in 8, which misses, and is no better than guessing one value for all (rev-vdW-DF2 was 4.0 decades off, too high in 8, and misses). About half of those references are our estimates from the dose that saturates a face, whereas the calculation is for its best site. The 12 chances that H₂ or CH₄ reacts at a collision with a metal were 1.6 decades off, too high in 12, which passes (rev-vdW-DF2 was 1.0 decades off, too high in 10, and passes). The 43 full layers' densities were 27% off, which misses. On metals the outcome was right for 42 of 43 molecules that react on heating, and 18 of 27 that leave whole, which misses. Another 5 of its slowest cases hadn't ended. No rate was checked for a precursor of Mo, Ru or Hf, on a native oxide, or for any precursor on a layer. The SiO₂ slab isn't in its lowest form. The values here count from the slab as it was prepared, unless they say otherwise.", "definitions": "Energies are electronic ones, in eV, with no zero-point term. A binding energy, a top and a reaction energy count from the surface and the molecule apart, and are negative where they lie lower. A reaction's top is its highest saddle, or what stands in for one, and its products may lie higher still. Its barrier is that top above the whole molecule's bound state, as it's given. No barrier was searched between that state and the gas or a path's start, so the desorption barrier is taken as the binding's size. A reaction's values are those of the site where its path was followed, and its product may lie lower at another. A table of the fastest reaction's rates takes each method's own fastest at each temperature. But on a layer each reaction's way in from the gas was followed too, and gives the top where it's the harder step. A layer's loss counts from the intact layer, with any co-reactant apart. It's that of one of the better-held molecules, so a weaker one may go sooner, and the last ones later. A method that has no value for it is given r²SCAN+rVV10's in the fates. Those and the uptakes are a freshly dosed layer's, before any co-reactant. A star marks what is bound to the surface, and ·H a molecule or ligand that has taken up a hydrogen.", "rates": {"about": "Rates are by transition-state theory, from each named method's energies on r²SCAN+rVV10's structures, with a value for each temperature. The spread is the range of the methods' logarithms. rev-vdW-DF2 and optB88-vdW are close kin, so their agreement shows little. Gases are ideal, with their translation, rigid rotation, symmetry number and spin. Calculated vibrations are r²SCAN+rVV10's harmonic ones, of the whole molecule and of the surface's light atoms that it engages. A small imaginary one counts as real, and any under 50 cm⁻¹ is raised to that. Vibrations from the clean face are r²SCAN+rVV10's harmonic ones for the same sort of state without the inhibitor, so they leave out any entropy that crowding takes. Estimated vibrations come from a rule of ours, which turns a gas's rigid motions into soft vibrations and is fitted to calculated ones, so their prefactors are only typical ones. On 919 calculated states, most of them outside that fit, it misses the free energy's thermal part by 12% on average (about 13-fold in a rate at 280 °C), and by far more with bulky ligands, so it's shifted to match a like calculated state where there is one. Every site is taken to cover 0.2 nm², to match the calculated one, to ignore its neighbours and to trap each molecule that strikes it while it's empty. Desorption follows from that by detailed balance. “At once” marks a constant over kT/h, about 10¹³ s⁻¹, where this theory fails and no spread is given. A reaction's rate is how fast an unreacted site is converted for good, if that were its only reaction. A product can fall back until its by-product leaves, or until a further step uses it up, which is assumed to take a second. Only the time that a site spends unreacted is counted, so a rate can exceed that step's. A layer's group that leaves as a molecule counts as lost only once it's in the gas. An H atom that splits off an arriving molecule on a metal is assumed not to return. The rate includes the wait for a molecule, so it can't exceed the collisions, and methods that all reach that limit may still differ on the barrier. Tunnelling, other conformers and a weakly bound molecule's free gliding are left out, so the spread isn't the whole error. These are single steps on an ideal face, and not rates of growth.", "celsius": [150, 250, 350], "pressures_Pa": {"inhibitor": 100, "co-reactant": 100}}, "surfaces": {"Ir(111)": {"is": "bare Ir(111)", "work_function_eV": {"r²SCAN+rVV10": 5.63}}, "SiO₂": {"is": "amorphous SiO₂ with 4.1 OH per nm²", "note": "This is one patch of 1.5 nm² of one glass, whose sites differ from each other and from other patches'. It has strained small rings, and hollows about 5 Å deep.", "slab's_band_edges_from_the_vacuum_eV": {"r²SCAN+rVV10": {"highest_filled": -8.15, "lowest_empty": -1.93}, "HSE06-D3(BJ)": {"highest_filled": -9.09, "lowest_empty": -1.75}}}}, "precursor_on_the_clean_surfaces": {"Ir(111)": {"cell": "1.02 nm², 64 atoms before the gas, 3×3 k-points and 570 eV", "whole_molecule": {"held_by": "4 bonds between its Hf and the face's Ir and 3 bonds between its Cl and the face's Ir", "shortest_distances_Å": {"its Hf to the face's Ir": 2.54, "its Cl to the face's Ir": 2.46}, "its_most_stretched_bond": "Hf–Cl, by 9%", "bader_charge_of_the_bound_molecule_e": 0.0, "binding_energy_eV": {"r²SCAN+rVV10": -2.29, "rev-vdW-DF2": -1.74, "optB88-vdW": -1.71, "spread": "0.58 eV (25%)"}, "vibrations": "calculated", "desorption": {"log10_prefactor_per_second_at_250_C": 17.5, "log10_rate_constant_per_second": {"r²SCAN+rVV10": [-8.5, -3.5, -0.2], "rev-vdW-DF2": [-1.9, 1.8, 4.3], "optB88-vdW": [-1.6, 2.1, 4.5], "spread": [6.9, 5.6, 4.7]}}}, "fastest_reaction_by_r²SCAN+rVV10_at_250_C": {"equation": "HfCl₄ → HfCl₃* + Cl*", "doubts": ["Some of these results are doubtful; see the notes after them."], "sort": "scission of its Hf–Cl bond", "lengths_at_its_top_Å": {"Hf–Cl, parting": 3.16}, "bader_charge_of_the_gas's_atoms_at_its_end_e": 0.08, "barrier_eV": {"r²SCAN+rVV10": 0.51, "rev-vdW-DF2": 0.43, "optB88-vdW": 0.42, "spread": "0.09 eV (18%)"}, "top_eV": {"r²SCAN+rVV10": -1.78, "rev-vdW-DF2": -1.31, "optB88-vdW": -1.29, "spread": "0.49 eV (28%)"}, "reaction_energy_eV": {"r²SCAN+rVV10": -1.88, "rev-vdW-DF2": -1.38, "optB88-vdW": -1.35, "spread": "0.53 eV (28%)"}, "vibrations": "calculated", "log10_prefactor_per_second_at_250_C": 13.3, "notes_on_the_results": {"doubts": ["By r²SCAN+rVV10 at 250 °C its product mostly falls back, so its rate rests on the assumed further step, and would be higher if that is quicker, as when its parts move apart on the metal or one of them desorbs."]}}, "log10_rate_of_the_fastest_reaction_per_site_per_second": {"r²SCAN+rVV10": [-3.9, -3.0, -2.4], "rev-vdW-DF2": [-3.2, -2.4, -2.3], "optB88-vdW": [-3.3, -2.5, -2.5], "spread": [0.7, 0.6, 0.2]}}, "SiO₂": {"cell": "1.45 nm², 101 atoms before the gas, 1×1 k-points and 540 eV", "whole_molecule": {"held_by": "2 bonds between its Hf and the face's O and 2 hydrogen bonds between its Cl and the face's H", "shortest_distances_Å": {"its Hf to the face's O": 2.32, "its Cl to the face's H": 2.36}, "its_most_stretched_bond": "Hf–Cl, by 6%", "bader_charge_of_the_bound_molecule_e": -0.04, "binding_energy_eV": {"r²SCAN+rVV10": -1.32, "rev-vdW-DF2": -1.03, "optB88-vdW": -1.28, "HSE06-D3(BJ)": -1.36, "ωB97M-V": -1.44, "spread": "0.41 eV (31%)"}, "vibrations": "calculated", "desorption": {"log10_prefactor_per_second_at_250_C": 17.4, "log10_rate_constant_per_second": {"r²SCAN+rVV10": [3.0, 5.7, 7.6], "rev-vdW-DF2": [6.4, 8.5, 9.9], "optB88-vdW": [3.5, 6.2, 8.0], "HSE06-D3(BJ)": [2.5, 5.4, 7.3], "ωB97M-V": [1.6, 4.6, 6.7], "spread": [4.8, 3.9, 3.2]}}}, "fastest_reaction_by_r²SCAN+rVV10_at_250_C": {"equation": "O–H* + HfCl₄ → O–HfCl₃* + HCl", "sort": "exchange of its Cl with the face's O–H", "lengths_at_its_top_Å": {"O–H, parting": 1.39, "H–Cl, forming": 1.43, "Hf–O, forming": 2.1}, "barrier_eV": {"r²SCAN+rVV10": 0.59, "rev-vdW-DF2": 0.57, "optB88-vdW": 0.59, "HSE06-D3(BJ)": 0.63, "ωB97M-V": 0.72, "spread": "0.15 eV (25%)"}, "top_eV": {"r²SCAN+rVV10": -0.73, "rev-vdW-DF2": -0.47, "HSE06-D3(BJ)": -0.73, "ωB97M-V": -0.72}, "reaction_energy_with_the_by_product_in_the_gas_eV": {"r²SCAN+rVV10": -0.56, "rev-vdW-DF2": -0.43, "optB88-vdW": -0.59, "HSE06-D3(BJ)": -0.66, "ωB97M-V": -0.67, "spread": "0.24 eV (43%)"}, "desorption_barrier_of_the_by_product_eV": {"r²SCAN+rVV10": 0.5, "rev-vdW-DF2": 0.4, "optB88-vdW": 0.49, "HSE06-D3(BJ)": 0.43, "ωB97M-V": 0.49, "spread": "0.10 eV (20%)"}, "vibrations": "calculated", "log10_prefactor_per_second_at_250_C": 12.5}, "log10_rate_of_the_fastest_reaction_per_site_per_second": {"r²SCAN+rVV10": [4.2, 4.1, 4.0], "rev-vdW-DF2": [4.1, 3.7, 3.1], "optB88-vdW": [4.2, 4.1, 4.0], "HSE06-D3(BJ)": [4.2, 4.1, 4.0], "ωB97M-V": [4.1, 4.1, 4.0], "spread": [0.1, 0.4, 0.9]}}}, "inhibitor_on_the_clean_surfaces": {"Ir(111)": {"cell": "1.02 nm², 64 atoms before the gas, 3×3 k-points and 570 eV", "whole_molecule": {"held_by": "1 bond between its N and the face's Ir", "shortest_distances_Å": {"its N to the face's Ir": 2.31}, "its_most_stretched_bond": "Si–N, by 6%", "bader_charge_of_the_bound_molecule_e": 0.18, "binding_energy_eV": {"r²SCAN+rVV10": -1.42, "rev-vdW-DF2": -1.08, "optB88-vdW": -1.17, "spread": "0.34 eV (24%)"}, "vibrations": "calculated", "desorption": {"log10_prefactor_per_second_at_250_C": 18.8, "log10_rate_constant_per_second": {"r²SCAN+rVV10": [2.7, 5.8], "rev-vdW-DF2": [6.7, 9.0, 10.6], "optB88-vdW": [5.7, 8.2, 9.9]}}}, "fastest_reaction_by_r²SCAN+rVV10_at_250_C": {"equation": "SiMe₃(NMe₂) → C₅H₁₄NSi* + H*, by C–H scission", "doubts": ["Some of these results are doubtful; see the notes after them."], "sort": "scission of one of its C–H bonds", "lengths_at_its_top_Å": {"C–H, parting": 1.39}, "bader_charge_of_the_gas's_atoms_at_its_end_e": -0.09, "barrier_eV": {"r²SCAN+rVV10": 0.38, "rev-vdW-DF2": 0.47, "optB88-vdW": 0.6, "spread": "0.22 eV (58%)"}, "top_eV": {"r²SCAN+rVV10": -1.03, "rev-vdW-DF2": -0.61, "optB88-vdW": -0.57, "spread": "0.46 eV (45%)"}, "reaction_energy_eV": {"r²SCAN+rVV10": -1.91, "rev-vdW-DF2": -1.47, "optB88-vdW": -1.49, "spread": "0.44 eV (23%)"}, "vibrations": "calculated", "log10_prefactor_per_second_at_250_C": 11.6, "notes_on_the_results": {"doubts": ["By r²SCAN+rVV10 at 250 °C its H could return within a second, so its rate holds only if that H is carried off.", "Its reaction energy is that of a lower form of the product, to which no way was calculated."]}}, "log10_rate_of_the_fastest_reaction_per_site_per_second": {"r²SCAN+rVV10": [5.4, 5.3, 5.3], "rev-vdW-DF2": [5.3, 4.3, 3.3], "optB88-vdW": [5.0, 3.9, 3.0], "spread": [0.4, 1.4, 2.3]}, "other_reactions": [{"equation": "SiMe₃(NMe₂) → SiMe₃* + NMe₂*", "doubts": ["Some of these results are doubtful; see the notes after them."], "r²SCAN+rVV10": {"reaction_energy_eV": -1.8}, "notes_on_the_results": {"doubts": ["Its reaction energy is that of a lower form of the product, to which no way was calculated."]}}]}, "SiO₂": {"cell": "1.45 nm², 101 atoms before the gas, 1×1 k-points and 540 eV", "whole_molecule": {"held_by": "1 hydrogen bond between its N and the face's H", "shortest_distances_Å": {"its N to the face's H": 1.61}, "its_most_stretched_bond": "Si–N, by 3%", "bader_charge_of_the_bound_molecule_e": 0.12, "binding_energy_eV": {"r²SCAN+rVV10": -1.08, "rev-vdW-DF2": -1.06, "optB88-vdW": -1.3, "HSE06-D3(BJ)": -1.18, "ωB97M-V": -1.06, "spread": "0.24 eV (22%)"}, "vibrations": "calculated", "desorption": {"log10_prefactor_per_second_at_250_C": 18.4, "log10_rate_constant_per_second": {"r²SCAN+rVV10": [6.5, 8.8, 10.3], "rev-vdW-DF2": [9.0, 10.5], "optB88-vdW": [4.0, 6.7, 8.6], "HSE06-D3(BJ)": [5.4, 9.6], "ωB97M-V": [6.9, 9.1, 10.6]}}}, "fastest_reaction_by_r²SCAN+rVV10_at_250_C": {"equation": "O–H* + SiMe₃(NMe₂) → O–SiMe₃* + HNMe₂", "doubts": ["Some of these results are doubtful; see the notes after them."], "sort": "exchange of its NMe₂ with the face's O–H", "lengths_at_its_top_Å": {"O–H, parting": 2.16, "H–N, forming": 1.02, "Si–O, forming": 1.93}, "barrier_eV": {"r²SCAN+rVV10": 0.45, "rev-vdW-DF2": 0.48, "optB88-vdW": 0.43, "HSE06-D3(BJ)": 0.54, "ωB97M-V": 0.38, "spread": "0.16 eV (36%)"}, "top_eV": {"r²SCAN+rVV10": -0.64, "rev-vdW-DF2": -0.59, "optB88-vdW": -0.87, "HSE06-D3(BJ)": -0.64, "ωB97M-V": -0.68, "spread": "0.28 eV (44%)"}, "reaction_energy_with_the_by_product_in_the_gas_eV": {"r²SCAN+rVV10": -0.99, "rev-vdW-DF2": -0.92, "optB88-vdW": -1.02, "HSE06-D3(BJ)": -1.01, "ωB97M-V": -1.0, "spread": "0.10 eV (10%)"}, "desorption_barrier_of_the_by_product_eV": {"r²SCAN+rVV10": 0.51, "rev-vdW-DF2": 0.47, "optB88-vdW": 0.66, "HSE06-D3(BJ)": 0.54, "ωB97M-V": 0.54, "spread": "0.19 eV (37%)"}, "vibrations": "calculated", "log10_prefactor_per_second_at_250_C": 12.1, "notes_on_the_results": {"doubts": ["An approximate top stands in for its transition state, so its rate is rough.", "Its top is a saddle that a separate search of ours found, and wasn't converged again here."]}}, "log10_rate_of_the_fastest_reaction_per_site_per_second": {"r²SCAN+rVV10": [4.4, 3.3, 2.6], "rev-vdW-DF2": [3.8, 2.8, 2.2], "optB88-vdW": [5.2, 5.1, 4.4], "HSE06-D3(BJ)": [4.1, 3.3, 2.6], "ωB97M-V": [4.8, 3.7, 2.9], "spread": [1.4, 2.3, 2.2]}}}, "inhibitor_layers": {"Ir(111)": {"form": "a layer of SiC₅H₁₄N from SiMe₃(NMe₂), held by C–Ir and N–Ir bonds (SiMe₃(NMe₂) → SiC₅H₁₄N* + ½ H₂)", "molecules_in_the_cell": 3, "molecules_per_nm2": 1.9, "height_Å": 5.5, "bonds_to_the_face": {"C–Ir": {"for_each_molecule": 1.0, "mean_Å": 2.11}, "N–Ir": {"for_each_molecule": 1.0, "mean_Å": 2.27}}, "share_of_the_face_hidden_from_above": 0.81, "widest_opening_from_above_Å": 1.9, "widest_opening_with_one_missing_Å": 7.8, "energy_of_adding_the_first_eV": {"r²SCAN+rVV10": -1.4, "rev-vdW-DF2": -1.06, "optB88-vdW": -1.09, "spread": "0.34 eV (24%)"}, "loss_by_heat": {"equation": "SiC₅H₁₄N* → SiC₄H₁₂N* + CH* + H*", "doubts": ["Only the scission of one of each molecule's Si–C bonds was searched. Its other bonds may part far sooner.", "Some of these results are doubtful; see the notes after them."], "top_eV": {"r²SCAN+rVV10": 0.43, "rev-vdW-DF2": 0.45, "optB88-vdW": 0.57, "spread": "0.14 eV (33%)"}, "reaction_energy_eV": {"r²SCAN+rVV10": -1.08, "rev-vdW-DF2": -0.91, "optB88-vdW": -0.75, "spread": "0.33 eV (31%)"}, "vibrations": "calculated and estimated", "log10_rate_of_crossing_its_top_per_molecule_per_second": {"r²SCAN+rVV10": [8.3, 9.2, 9.8], "rev-vdW-DF2": [8.0, 9.0, 9.6], "optB88-vdW": [6.7, 8.7]}, "notes_on_the_results": {"doubts": ["Bonds other than its own changed too, and the energies include that.", "In SiC₅H₁₄N* → SiC₄H₁₂N* + CH* + H* nothing was followed to the gas. Its products lie where the path ended, which may be far above their lowest places. So the molecule may decompose nearly as fast as it crosses that top."]}}}, "SiO₂": {"form": "a layer of SiC₃H₉ from SiMe₃(NMe₂), held by Si–O bonds, in place of some of the face's H (SiMe₃(NMe₂) + H* → SiC₃H₉* + C₂H₇N)", "molecules_in_the_cell": 4, "molecules_per_nm2": 2.8, "height_Å": 3.1, "bonds_to_the_face": {"Si–O": {"for_each_molecule": 1.0, "mean_Å": 1.67}}, "share_of_the_face_hidden_from_above": 0.79, "widest_opening_from_above_Å": 3.2, "widest_opening_with_one_missing_Å": 5.1, "face's_protons_left_in_the_cell": {"O–H": 2}, "energy_of_adding_the_first_eV": {"r²SCAN+rVV10": -1.06, "rev-vdW-DF2": -0.97, "optB88-vdW": -1.11, "HSE06-D3(BJ)": -1.12, "ωB97M-V": -1.06, "spread": "0.15 eV (14%)"}, "loss_by_heat": {"equation": "C₃H₉OSi* + H* → C₃H₁₀OSi", "doubts": ["Some of these results are doubtful; see the notes after them."], "top_eV": {"r²SCAN+rVV10": 1.49, "rev-vdW-DF2": 1.39, "optB88-vdW": 1.46, "HSE06-D3(BJ)": 1.59, "ωB97M-V": 1.52, "spread": "0.20 eV (13%)"}, "reaction_energy_with_the_by_product_in_the_gas_eV": {"r²SCAN+rVV10": 2.16, "rev-vdW-DF2": 1.95, "optB88-vdW": 2.21, "HSE06-D3(BJ)": 2.31, "ωB97M-V": 2.17, "spread": "0.36 eV (17%)"}, "vibrations": "calculated and estimated", "log10_rate_per_molecule_per_second": {"r²SCAN+rVV10": [-5.6, -1.4, 1.1], "rev-vdW-DF2": [-3.7, -0.4, 1.9], "optB88-vdW": [-6.0, -1.5, 1.2], "HSE06-D3(BJ)": [-7.2, -2.5, 0.2], "ωB97M-V": [-5.7, -1.7, 0.8], "spread": [3.5, 2.1, 1.7]}, "notes_on_the_results": {"doubts": ["Its top has no imaginary vibration among the atoms that were moved, so it's very flat, or needs more of the face to move.", "A path with a saddle 0.28 eV lower was passed over, for its poorer product or its other stages.", "The step C₃H₉OSi* + H* → C₃H₁₀OSi uses up a cell's 2 remaining acidic H, so by itself it can take at most 2 of its 4 molecules, and only thins the layer.", "The layer is crowded, in that its weakest molecule gains 0.4 eV less than a lone one in r²SCAN+rVV10. Any one molecule's loss can relieve that, so a fast loss may only thin the layer."]}}, "loss_by_H₂O": {"equation": "C₃H₉Si* + H₂O → C₃H₁₀OSi + H*", "doubts": ["Some of these results are doubtful; see the notes after them."], "top_eV": {"rev-vdW-DF2": 1.15, "ωB97M-V": 1.22}, "reaction_energy_with_the_by_product_in_the_gas_eV": {"rev-vdW-DF2": 0.29, "optB88-vdW": 0.51, "ωB97M-V": 0.45}, "vibrations": "calculated", "log10_rate_per_molecule_per_second": {"rev-vdW-DF2": [-12.5, -9.8], "HSE06-D3(BJ)": [-14.0, -11.0, -9.0], "ωB97M-V": [-13.4, -10.5, -8.6]}, "notes_on_the_results": {"doubts": ["The layer is crowded, in that its weakest molecule gains 0.4 eV less than a lone one in r²SCAN+rVV10. Any one molecule's loss can relieve that, so a fast loss may only thin the layer."]}}}}, "precursor_on_a_full_layer": {"SiO₂": {"note": "These take the layer as given, though r²SCAN+rVV10 doesn't show it to stay at 350 °C.", "cell": "1.45 nm², with 149 atoms in the slab and its layer, 1×1 k-points and a cutoff of 540 eV", "whole_molecule": {"held_by": "no bond or hydrogen bond, going by distances", "shortest_distances_Å": {"its Hf to an inhibitor's C": 2.93}, "height_of_its_Hf_above_the_undisturbed_layer's_highest_heavy_atom_Å": 0.3, "bader_charge_of_the_bound_molecule_e": -0.02, "binding_energy_eV": {"r²SCAN+rVV10": -0.53, "rev-vdW-DF2": -0.39, "optB88-vdW": -0.66, "HSE06-D3(BJ)": -0.67, "ωB97M-V": -0.62, "spread": "0.28 eV (53%)"}, "vibrations": "estimated", "desorption": {"log10_prefactor_per_second_at_250_C": 16.5, "log10_rate_constant_per_second": {"r²SCAN+rVV10": [11.5, 12.5, 13.1], "rev-vdW-DF2": ["at once", "at once", "at once"], "optB88-vdW": [11.3, 12.1], "HSE06-D3(BJ)": [9.8, 11.1, 12.0], "ωB97M-V": [10.4, 11.6, 12.4]}}}, "fastest_reaction_by_r²SCAN+rVV10_at_250_C": {"equation": "O–H* + HfCl₄ → O–HfCl₃* + HCl", "doubts": ["Some of these results are doubtful; see the notes after them."], "sort": "exchange of its Cl with the face's O–H", "lengths_at_its_top_Å": {"O–H, parting": 1.55, "H–Cl, forming": 1.36, "Hf–O, forming": 2.05}, "vibrations": "calculated and from the clean face and estimated", "log10_prefactor_per_second_at_250_C": 11.6, "notes_on_the_results": {"doubts": ["Its product is a lower form that another search met, perhaps at another place, and no path to that form was searched."]}}, "other_reactions": [{"equation": "O–[C₃H₉Si]* + HfCl₄ → O–HfCl₃* + [C₃H₉Si]Cl, where the inhibitor's group is in square brackets", "doubts": ["Some of these results are doubtful; see the notes after them."], "notes_on_the_results": {"doubts": ["Its saddle wasn't followed down to the reactants and the products.", "Its product is a lower form that another search met, perhaps at another place, and no path to that form was searched."]}}]}}, "precursor_on_a_layer_with_one_molecule_missing": {"Ir(111)": {"note": "These take the layer as given, though r²SCAN+rVV10 doesn't show it to stay at 150 or 250 or 350 °C.", "cell": "1.59 nm², with 142 atoms in the slab and its layer, 2×2 k-points and a cutoff of 570 eV", "not_searched": ["No further reaction was searched, since in the learned potential the precursor reacts freely with the face itself."], "whole_molecule": {"held_by": "bonding of its Hf to the face's Ir and bonding of its Cl to the face's Ir", "shortest_distances_Å": {"its Cl to the face's Ir": 2.46, "its Hf to the face's Ir": 2.68}, "height_of_its_Hf_above_the_undisturbed_layer's_highest_heavy_atom_Å": -2.5, "bader_charge_of_the_bound_molecule_e": -0.18, "binding_energy_eV": {"r²SCAN+rVV10": -2.57, "rev-vdW-DF2": -2.1, "optB88-vdW": -2.2, "spread": "0.47 eV (18%)"}, "vibrations": "estimated", "desorption": {"log10_prefactor_per_second_at_250_C": 17.3, "log10_rate_constant_per_second": {"r²SCAN+rVV10": [-12.6, -6.9, -3.0], "rev-vdW-DF2": [-7.0, -2.3, 0.8], "optB88-vdW": [-8.2, -3.3, 0.0], "spread": [5.6, 4.6, 3.8]}}}, "fastest_reaction_by_r²SCAN+rVV10_at_250_C": {"equation": "HfCl₄ → HfCl₃* + Cl*", "doubts": ["Some of these results are doubtful; see the notes after them."], "sort": "scission of its Hf–Cl bond", "lengths_at_its_top_Å": {"Hf–Cl, parting": 3.39}, "barrier_eV": {"r²SCAN+rVV10": 0.49, "rev-vdW-DF2": 0.4, "optB88-vdW": 0.35, "spread": "0.14 eV (29%)"}, "top_eV": {"r²SCAN+rVV10": -2.08, "rev-vdW-DF2": -1.7, "optB88-vdW": -1.85, "spread": "0.38 eV (18%)"}, "reaction_energy_eV": {"r²SCAN+rVV10": -2.26, "rev-vdW-DF2": -1.83, "optB88-vdW": -1.95, "spread": "0.43 eV (19%)"}, "vibrations": "from the clean face and estimated", "log10_prefactor_per_second_at_250_C": 13.1, "notes_on_the_results": {"doubts": ["By r²SCAN+rVV10 at 250 °C its product mostly falls back, so its rate rests on the assumed further step, and would be higher if that is quicker, as when its parts move apart on the metal or one of them desorbs."]}}, "log10_rate_of_the_fastest_reaction_per_site_per_second": {"r²SCAN+rVV10": [-3.6, -2.7, -2.2], "rev-vdW-DF2": [-2.9, -2.2, -1.7], "optB88-vdW": [-2.8, -2.2, -1.7], "spread": [0.8, 0.5, 0.5]}}, "SiO₂": {"note": "These take the layer as given, though r²SCAN+rVV10 doesn't show it to stay at 350 °C.", "cell": "1.45 nm², with 137 atoms in the slab and its layer, 1×1 k-points and a cutoff of 540 eV", "whole_molecule": {"held_by": "bonding of its Hf to the face's O", "shortest_distances_Å": {"its Hf to the face's O": 2.35}, "height_of_its_Hf_above_the_undisturbed_layer's_highest_heavy_atom_Å": -0.4, "bader_charge_of_the_bound_molecule_e": -0.06, "binding_energy_eV": {"r²SCAN+rVV10": -0.91, "rev-vdW-DF2": -0.67, "optB88-vdW": -0.95, "HSE06-D3(BJ)": -0.96, "ωB97M-V": -1.04, "spread": "0.37 eV (41%)"}, "vibrations": "estimated", "desorption": {"log10_prefactor_per_second_at_250_C": 17.4, "log10_rate_constant_per_second": {"r²SCAN+rVV10": [6.4, 8.5, 9.9], "rev-vdW-DF2": [9.2, 10.8, 11.9], "optB88-vdW": [5.9, 8.1, 9.6], "HSE06-D3(BJ)": [5.8, 8.0], "ωB97M-V": [4.8, 7.2, 8.8]}}}, "fastest_reaction_by_r²SCAN+rVV10_at_250_C": {"equation": "O–H* + HfCl₄ → O–HfCl₃* + HCl", "sort": "exchange of its Cl with the face's O–H", "lengths_at_its_top_Å": {"O–H, parting": 1.37, "H–Cl, forming": 1.45, "Hf–O, forming": 2.12}, "barrier_eV": {"rev-vdW-DF2": 0.6, "optB88-vdW": 0.62, "HSE06-D3(BJ)": 0.71, "ωB97M-V": 0.82}, "top_eV": {"r²SCAN+rVV10": -0.22, "rev-vdW-DF2": -0.07, "optB88-vdW": -0.33, "HSE06-D3(BJ)": -0.25, "ωB97M-V": -0.23, "spread": "0.26 eV (118%)"}, "desorption_barrier_of_the_by_product_eV": {"r²SCAN+rVV10": 0.49, "rev-vdW-DF2": 0.39, "HSE06-D3(BJ)": 0.42, "ωB97M-V": 0.45}, "vibrations": "calculated and from the clean face and estimated", "log10_prefactor_per_second_at_250_C": 13.1}, "log10_rate_of_the_fastest_reaction_per_site_per_second": {"r²SCAN+rVV10": [2.7, 2.1, 1.7], "rev-vdW-DF2": [1.0, 0.7, 0.6], "optB88-vdW": [3.8, 3.1, 2.6], "HSE06-D3(BJ)": [3.1, 2.5, 2.0], "ωB97M-V": [2.8, 2.2, 1.8], "spread": [2.8, 2.4, 2.0]}, "other_reactions": [{"equation": "O–[C₃H₉Si]* + HfCl₄ → O–HfCl₃* + [C₃H₉Si]Cl, where the inhibitor's group is in square brackets", "r²SCAN+rVV10": {"top_eV": 0.65}}]}}, "comparison": {"about": "These are calculated steps on ideal slabs, and no forecast of whether or where a film grows, even where the methods agree. A rule that we built on such steps called 22 of 50 published cases of selective deposition rightly (44%), where always saying “no selectivity” gets 25. What follows comes from the same states as the rates above. The precursor's uptake is how often an empty site gains it for at least a second. Where the bound molecule stays that long, every collision is assumed to count, less any that a calculated saddle before that state turns back. Otherwise it's the collisions times the chance of its likeliest reaction that leaves its central atom there. It has a range where a product can fall back or carry that atom off, or where the whole molecule, if it ignored its neighbours, would fill most sites but leaves within a second, as the further step that uses that state up takes a second or no time. Where r²SCAN+rVV10 has a by-product leave within that second, its calculated exit is the further step, and gives no range. By our own criterion the inhibitor stays where a lone molecule takes the layer's form within 100 s at 100 Pa, and then can't return to the gas within a second. A form that loses an H to a metal, or an acidic one to a bare metallic nitride's N or a metal's adsorbed O (whose hop to the metal is assumed), stays instead unless it's over 0.2 eV uphill in free energy, with that H adsorbed or gone as H₂ at 0.1 Pa, and always where we lack the H's energy. The layer is then taken to be complete, unless heat removes one of its molecules, or takes one over the top of a scission on a metal (other than a β hydrogen's), within a second, which may only thin it, and the precursor then has no rate. Nor has it where a form that wouldn't last crosses such a top, or loses one of two fragments other than H, sooner than it returns to the gas. Otherwise, where no form stays the surface is taken to be clean, though a few molecules may still break there, and where only another form does, whose layer wasn't calculated, the precursor has no rate. A layer is full by our own cut-off on what a further molecule gains, and a missing molecule's site is as it was before the inhibitor came. Further bonds, cross-links and reactions of a molecule's leftover ligands are left out, and only a few sorts of loss were searched. A form that has given off a by-product is assumed not to return, though on a hydroxylated oxide it might, by taking a neighbouring OH's proton.", "the_inhibitor's_fate": {"Ir(111)": {"note": "These leave out a possible way of decomposing, which wasn't searched.", "r²SCAN+rVV10": ["thins or decomposes", "thins or decomposes", "thins or decomposes"], "rev-vdW-DF2": ["thins or decomposes", "thins or decomposes", "thins or decomposes"], "optB88-vdW": ["thins or decomposes", "thins or decomposes", "thins or decomposes"]}, "SiO₂": {"r²SCAN+rVV10": ["stays", "stays", "is thinned by heat"], "rev-vdW-DF2": ["stays", "stays", "is thinned by heat"], "optB88-vdW": ["stays", "stays", "is thinned by heat"], "HSE06-D3(BJ)": ["stays", "stays", "is thinned by heat"], "ωB97M-V": ["stays", "stays", "is thinned by heat"]}}, "log10_of_the_precursor's_uptake_on_Ir(111)_over_that_on_SiO₂": {"without the inhibitor": {"r²SCAN+rVV10": [0.0, 0.0, 0.0], "rev-vdW-DF2": [0.1, "-3.8 to 0.4", "-5.2 to 1.0"], "optB88-vdW": [0.0, "-4.6 to 0.0", "-6.4 to 0.1"], "spread": [0.1, 4.6, 6.4]}}, "at_250_C": {"the inhibitor": "By r²SCAN+rVV10, on Ir(111) the inhibitor thins or decomposes, and on SiO₂ it stays. On Ir(111) the layer's form lasts only if the H that it loses is carried off. On Ir(111) heat breaks up a better-held molecule of the layer in very roughly 10^-9 s (SiC₅H₁₄N* → SiC₄H₁₂N* + CH* + H*, -1.1 eV), though its fragments may rejoin. What that leaves can differ from the calculated gap. On SiO₂ the inhibitor's own barrier is rough, as its top is no saddle. On SiO₂ heat removes a better-held molecule of the layer in very roughly 10^1 s (C₃H₉OSi* + H* → C₃H₁₀OSi, +2.2 eV), but that uses up the acidic H, and so only thins it. What that leaves can differ from the calculated gap. On SiO₂ one more molecule would still lower the free energy, by about 0.5 eV. On SiO₂ our full layer is denser than most measured trimethylsilyl layers on silica, so a real one may block far less.", "without the inhibitor": "By r²SCAN+rVV10, on Ir(111) the precursor binds by 2.3 eV and stays, and is assumed to be taken up at every collision, which is an upper limit, as any barrier on its way in is left out. On SiO₂ the precursor is taken up by reacting (O–H* + HfCl₄ → O–HfCl₃* + HCl), at about 10^4 s⁻¹. Its calculated uptake is within tenfold on the two by r²SCAN+rVV10, but left undecided between the two by rev-vdW-DF2 and optB88-vdW. It's over 1 s⁻¹ on both by r²SCAN+rVV10."}}, "run_times": {"about": "Measured hours of all the calculations that this pair draws on, most of which other records share. A card is a GPU.", "programs": ["dft", "dft", "PET-MAD-S 1.6.0", "simple-dftd3 1.7"], "r²SCAN+rVV10": {"core_hours": 1562.18}, "rev-vdW-DF2": {"core_hours": 201.87}, "optB88-vdW": {"core_hours": 246.07}, "HSE06-D3(BJ)": {"core_hours": 7.78, "card_hours": 0.2}, "ωB97M-V": {"core_hours": 23.59, "card_hours": 0.39}, "searches, and other runs": {"core_hours": 463.66, "card_hours": 0.2}}}